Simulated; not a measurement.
{"series": "Core levels after adsorption of the compounds MBr4 on bare Ru(0001)", "what_changes": "the central atom M", "about": "These values are gathered from the members' own records, and the series may have further members that aren't given here. A pair of members is compared in the methods that have both. The methods disagree on it if two put it in opposite orders, each by more than any stated margin, and it's otherwise too close to tell if one is within that margin. Signs are counted likewise. A percentage is null where the mean size is within the margin. Agreement between methods doesn't show that they're right.", "quantities": [{"quantity": "shift of the named atom's line from the free molecule's, in eV", "methods_and_checks": ["Plane-wave PAW DFT in VASP 6.6.1, as the difference of total energies with and without a core hole, corrected on a surface for the hole's periodic images. Each functional takes the same structure, which r²SCAN+rVV10 in our DFT code relaxed, mostly from a learned potential's proposal. Each element's binding energies are tied to one measured line, so the functionals' agreement on their size shows little, and it's their changes between members that test them. The runs have a frozen core, and on our test molecules r²SCAN's 2p shifts of Al, Si, P and S were on average 6 to 7% larger than all-electron PySCF's, by up to 0.6 eV, and some metals' were off by as large a share or more. A small shift whose initial- and final-state parts nearly cancel can be off by a larger one. A member with unlike atoms of an element gives the sort that its note names. Unless the quantity names an element, that atom can be of another element from one member to the next, as the one that binds comes first. Outside metals each face has its own zero, its vacuum level, so a change of binding energy between faces includes that of their potentials, and spectra wouldn't show it as it stands. Members can differ in their site and coverage, and their own records have the known errors."], "members": [{"member": "SiBr4", "note": "2p3/2 of Si in SiBr4, bonded to 4 Br; counted from free SiBr4's Si bonded to 4 Br; its sort is unchecked against measurements", "r²SCAN": -2.88, "RPBE": -2.9, "PBEsol": -2.66}, {"member": "TiBr4", "note": "2p3/2 of Ti in TiBr4, bonded to 4 Br, and to 4 Ru of the surface; counted from free TiBr4's Ti bonded to 4 Br; its own record has a doubt; its sort is unchecked against measurements. The runs have no spin, and for such a Ti cases with and without spin compare poorly.", "RPBE": -4.48, "PBEsol": -4.19}, {"member": "HfBr4", "note": "4f7/2 of Hf in HfBr4, bonded to 4 Br, and to 4 Ru of the surface; counted from free HfBr4's Hf bonded to 4 Br; its sort is unchecked against measurements", "r²SCAN": -3.53, "RPBE": -3.42, "PBEsol": -3.19}]}, {"quantity": "Br 3d5/2 binding energy from the Fermi level, in eV", "methods_and_checks": ["Plane-wave PAW DFT in VASP 6.6.1, as the difference of total energies with and without a core hole, corrected on a surface for the hole's periodic images. Each functional takes the same structure, which r²SCAN+rVV10 in our DFT code relaxed, mostly from a learned potential's proposal. Each element's binding energies are tied to one measured line, so the functionals' agreement on their size shows little, and it's their changes between members that test them. The runs have a frozen core, and on our test molecules r²SCAN's 2p shifts of Al, Si, P and S were on average 6 to 7% larger than all-electron PySCF's, by up to 0.6 eV, and some metals' were off by as large a share or more. A small shift whose initial- and final-state parts nearly cancel can be off by a larger one. A member with unlike atoms of an element gives the sort that its note names. Unless the quantity names an element, that atom can be of another element from one member to the next, as the one that binds comes first. Outside metals each face has its own zero, its vacuum level, so a change of binding energy between faces includes that of their potentials, and spectra wouldn't show it as it stands. Members can differ in their site and coverage, and their own records have the known errors."], "members": [{"member": "SiBr4", "note": "3d5/2 of Br in SiBr4, bonded to Si, and to Ru of the surface; its sort is unchecked against measurements", "r²SCAN": 70.18, "RPBE": 70.13, "PBEsol": 70.09}, {"member": "TiBr4", "note": "3d5/2 of Br in TiBr4, bonded to Ti, and to 3 Ru of the surface; its own record has a doubt; its sort is unchecked against measurements", "r²SCAN": 69.61, "RPBE": 69.69, "PBEsol": 69.69}, {"member": "HfBr4", "note": "3d5/2 of Br in HfBr4, bonded to Hf, and to 3 Ru of the surface; its sort is unchecked against measurements", "r²SCAN": 69.7, "RPBE": 69.75, "PBEsol": 69.74}], "agreement": {"margin": 0.1, "all methods": {"on_each_member's_sign": {"agree": 3, "disagree": 0}, "on_each_pair's_order": {"agree": 2, "disagree": 0, "too_close_to_tell": 1}}, "RPBE against r²SCAN": {"on_each_member's_sign": {"agree": 3, "disagree": 0}, "on_each_pair's_order": {"agree": 2, "disagree": 0, "too_close_to_tell": 1}, "mean_difference": 0.0267, "mean_absolute_difference_as_percent_of_the_mean_size": 0.1, "mean_absolute_difference_in_changes_between_members_as_percent_of_their_mean_size": 22.8}, "PBEsol against r²SCAN": {"on_each_member's_sign": {"agree": 3, "disagree": 0}, "on_each_pair's_order": {"agree": 2, "disagree": 0, "too_close_to_tell": 1}, "mean_difference": 0.01, "mean_absolute_difference_as_percent_of_the_mean_size": 0.1, "mean_absolute_difference_in_changes_between_members_as_percent_of_their_mean_size": 29.8}}}, {"quantity": "shift from the substrate's own line, of a surface atom that the species has changed, in eV", "methods_and_checks": ["Plane-wave PAW DFT in VASP 6.6.1, as the difference of total energies with and without a core hole, corrected on a surface for the hole's periodic images. Each functional takes the same structure, which r²SCAN+rVV10 in our DFT code relaxed, mostly from a learned potential's proposal. Each element's binding energies are tied to one measured line, so the functionals' agreement on their size shows little, and it's their changes between members that test them. The runs have a frozen core, and on our test molecules r²SCAN's 2p shifts of Al, Si, P and S were on average 6 to 7% larger than all-electron PySCF's, by up to 0.6 eV, and some metals' were off by as large a share or more. A small shift whose initial- and final-state parts nearly cancel can be off by a larger one. A member with unlike atoms of an element gives the sort that its note names. Unless the quantity names an element, that atom can be of another element from one member to the next, as the one that binds comes first. Outside metals each face has its own zero, its vacuum level, so a change of binding energy between faces includes that of their potentials, and spectra wouldn't show it as it stands. Members can differ in their site and coverage, and their own records have the known errors."], "members": [{"member": "SiBr4", "note": "3d5/2 of surface Ru bonded to 9 Ru, and to Br of the species; its sort is unchecked against measurements", "r²SCAN": -0.31, "RPBE": -0.29, "PBEsol": -0.26}, {"member": "TiBr4", "note": "3d5/2 of surface Ru bonded to 9 Ru, and to Ti and Br of the species; its own record has a doubt; its sort is unchecked against measurements", "r²SCAN": -0.25, "RPBE": -0.24, "PBEsol": -0.23}, {"member": "HfBr4", "note": "3d5/2 of surface Ru bonded to 9 Ru, and to Hf and Br of the species; its sort is unchecked against measurements", "r²SCAN": -0.32, "RPBE": -0.31, "PBEsol": -0.3}], "agreement": {"margin": 0.1, "all methods": {"on_each_member's_sign": {"agree": 3, "disagree": 0}, "on_each_pair's_order": {"agree": 0, "disagree": 0, "too_close_to_tell": 3}}, "RPBE against r²SCAN": {"on_each_member's_sign": {"agree": 3, "disagree": 0}, "on_each_pair's_order": {"agree": 0, "disagree": 0, "too_close_to_tell": 3}, "mean_difference": 0.0133, "mean_absolute_difference_as_percent_of_the_mean_size": 4.5, "mean_absolute_difference_in_changes_between_members_as_percent_of_their_mean_size": null}, "PBEsol against r²SCAN": {"on_each_member's_sign": {"agree": 3, "disagree": 0}, "on_each_pair's_order": {"agree": 0, "disagree": 0, "too_close_to_tell": 3}, "mean_difference": 0.03, "mean_absolute_difference_as_percent_of_the_mean_size": 10.2, "mean_absolute_difference_in_changes_between_members_as_percent_of_their_mean_size": null}}}]}